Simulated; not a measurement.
{"formula": "NaMgPdCl6", "space_group": "C2/c", "property": "magnetic ground state among collinear orders", "method": {"name": "r²SCAN", "program": "dft", "known_error": "On insulators without a U in our tests, it told rightly whether a magnet has a net moment or is an antiferromagnet in 124 of 135, missed measured ordered moments by 0.4 μB on average, and gave an order to 9 of 22 that really have none. Its competing phases and elements may have used any of our builds. Put on one zero, their energies agreed within 0.13 meV per atom in nine of ten, but about one magnetic run in fifty ended in another state."}, "notes": ["The moments are spins alone, and a site's is that within a sphere whose radius is about 0.4 of its atom's shortest bond.", "A label such as Cl1 counts that element's sites, in the structure's order."], "caution": "Some of these results are doubtful; see the notes after them.", "structure": {"cell": {"a": 6.202, "b": 11.141, "c": 12.283, "beta": 91.21}, "sites": [["Na", "4a", 0, 0, 0], ["Mg", "4e", 0, 0.3449, 0.25], ["Pd", "4e", 0, 0.6724, 0.25], ["Cl", "8f", 0.1447, 0.4924, 0.6363], ["Cl", "8f", 0.1764, 0.1787, 0.6329], ["Cl", "8f", 0.1914, 0.1821, 0.1408]], "relaxed_in": "r²SCAN", "starting_structure": "a calculated one from the Alexandria database"}, "values": {"magnetic_order": "ferromagnetic", "kind_of_order_is_decided_in_this_method": false, "net_moment_μB_per_formula_unit": 1.0, "magnetisation_T": 0.055, "site_moments_μB": {"Pd": 0.55, "Cl1": 0.1, "Cl2": 0.09}, "list_of_orders_from_another_structure_or_filling": [{"order": "spins opposed in none of the Pd–Pd pairs at 6.20 Å, none at 6.38 Å and all at 7.04 Å", "energy_meV_per_magnetic_atom": 0.0}, {"order": "parallel spins", "energy_meV_per_magnetic_atom": 0}, {"order": "spins opposed in all of the Pd–Pd pairs at 6.20 Å, half at 6.38 Å and none at 7.04 Å", "energy_meV_per_magnetic_atom": 0.1}, {"order": "spins opposed in all of the Pd–Pd pairs at 6.20 Å, half at 6.38 Å and all at 7.04 Å", "energy_meV_per_magnetic_atom": 0.2}]}, "ground_state": {"method": "r²SCAN", "program": "dft", "energy_above_hull_meV_per_atom": 31}, "notes_on_the_results": {"notes": ["By their coarse meshes of k-points, the list's energies can be several meV off.", "The runs in the list of orders had another structure, spin state or filling of the orbitals than the ground state, so their energies don't measure the coupling of its spins.", "The lowest orders that were compared lie within 1 meV per magnetic atom of each other, so in this method the crystal would order only below about 10 K, if at all, unless other pairs of spins couple more strongly.", "The crystal's relaxation began in space group P-31c with 18 atoms in the primitive cell, and didn't keep that symmetry.", "The magnetic order is undecided, since the lowest states are too close to rank with confidence. One of them has opposed spins and no net moment, and the values are for another.", "This is the lowest state found from 15 collinear starts. The list's distances and energies, per Pd, are from rougher runs with fewer k-points, on one structure close to the final one. With the two compared states relaxed and with the full k-points, the best other state lies within 0.1 meV per Pd of it. The gap depends on the order: in r²SCAN and on the same k-points, another state, with opposed spins and no net moment, has a gap that is 0.06 eV wider. The list leaves out further states, from +0.4 up.", "The starting structure's symmetry leaves electrons in a partly filled degenerate level, so strains that split it were tried too, and led to this state.", "Parallel spins gain 122 meV per Pd on leaving the crystal's symmetry, under which the electrons share a degenerate level's orbitals equally. That comes from filling some of those orbitals rather than others, together with the distortion, and mostly from the filling if the atoms hardly move.", "Without a U, the gap in r²SCAN of a compound with moments on an open d shell can be several times too narrow."]}}